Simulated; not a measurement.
{"formula": "Na3TeCl7", "space_group": "Cm", "property": "orbital make-up of the electronic states", "method": {"name": "r²SCAN+rVV10, with Löwdin's projections of the states", "program": "our DFT code", "known_error": "In our tests on 61 crystals, our DFT code and VASP agreed within 0.05 eV on a centre and 1 point on a share nine times in ten, but another choice of orbitals often changes a share by 10 to 60% of itself, and typically moves a centre by 0.1 eV, or by 0.3 for an early metal's d and 0.7 for a metal's p."}, "notes": ["Our DFT code projects the states on free atoms' orbitals, made orthogonal by Löwdin's method, and our own script averages over energy, so counts and shares are approximate.", "A shell's centre is the mean energy of the middle 80% of its filled states, over all its element's atoms, and its marks are the means around their 10% and 90% points. Its count includes its share of the bonds, so a formally empty shell has one too.", "Energies are from the valence-band top, and states are counted down to −17 eV. A shell may have gaps between its marks, so its centre is a mean and needn't be a level. Weight in a distant band can pull a mark far out, and the centre too.", "The shares of the highest filled and the lowest empty state are means over any states that are degenerate with them. Those within 0.3 eV can differ, since a flatter band nearby can outweigh that state.", "The rest of the states lies in shells that aren't named, such as most elements' outer s, or in no orbital, as between the atoms. Most metals' empty p shells aren't projected on, so their neighbours' counts and shares take in part of that weight.", "These states are calculated without spin–orbit coupling, which would split Te 5p.", "The remaining notes are on the crystal's structure and ground state.", "The gap of a halide in r²SCAN+rVV10 is typically 25 to 35% too narrow, by our tests.", "With spin–orbit coupling a gap in r²SCAN+rVV10 is usually too narrow, so it needn't be nearer the real one than the gap without."], "caution": "The crystal's structure or ground state is in some doubt; see the notes after the results.", "values": {"filled_shells": {"Te 5s": {"electrons_per_atom": 2.0, "centre_eV": -10.48, "lower_mark_eV": -15.8, "upper_mark_eV": -0.4}, "Te 5p": {"electrons_per_atom": 2.6, "centre_eV": null, "lower_mark_eV": null, "upper_mark_eV": -4.3}, "Cl 3p": {"electrons_per_atom": 5.5, "centre_eV": -1.75, "lower_mark_eV": -3.8, "upper_mark_eV": -0.5}}, "shares_within_0.3_eV_of_the_valence_band_top_percent": {"Cl 3p": 86, "Te 5s": 12, "Te 5p": 1, "the rest": 1}, "shares_within_0.3_eV_of_the_conduction_band_bottom_percent": {"Te 5p": 53, "Cl 3p": 39, "the rest": 8}, "shares_of_the_highest_filled_state_percent": {"Cl 3p": 82, "Te 5s": 16, "the rest": 1}, "shares_of_the_lowest_empty_state_percent": {"Te 5p": 52, "Cl 3p": 37, "Te 5s": 1, "the rest": 10}}, "structure": {"cell": {"a": 9.919, "b": 9.679, "c": 6.362, "beta": 100.92}, "sites": [["Na", "2a", 0, 0, 0], ["Na", "4b", 0.2051, 0.241, 0.539], ["Te", "2a", 0.6146, 0, -0.0309], ["Cl", "2a", 0.115, 0, 0.4075], ["Cl", "2a", 0.4753, 0, 0.2442], ["Cl", "2a", 0.7759, 0, 0.6755], ["Cl", "4b", -0.0165, 0.2891, 0.7563], ["Cl", "4b", 0.2757, 0.3203, 0.1521]], "relaxed_in": "r²SCAN+rVV10", "starting_structure": "a calculated one from the Alexandria database"}, "ground_state": {"method": "r²SCAN+rVV10", "program": "our DFT code", "energy_above_hull_meV_per_atom": 72, "magnetic_order": "none"}, "notes_on_the_results": {"notes": ["Part of Te 5p lies far down, among the s bands, which pull its lower mark down to −14.5 eV, and can pull its centre too, which comes out at −5.66 eV, so neither is given as a value.", "The remaining notes are on the crystal's structure and ground state.", "The crystal's relaxation moved far from the starting structure."]}, "run_times": {"this_property": ["Our DFT code, r²SCAN+rVV10 single point with density of states (11 atoms, 4×4×4 k-mesh, 576-point k-mesh for the density of states): 59 s on 16 vCPUs (Intel Xeon)."]}}